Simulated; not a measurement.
{"formula": "Rh2Pt6Sn", "space_group": "P4_2/mnm", "property": "plasma frequency and Fermi velocity", "method": {"name": "r²SCAN", "program": "The DFT code and BoltzTraP2 26.3.1", "known_error": "In our tests on 28 metals, its plasma frequencies missed the measured ones by 13% in the median and were mostly too high, most of all in the magnets Fe and FeSn, at 1.7 and 2.6 times the measured."}, "notes": ["BoltzTraP2 interpolated the bands from 3390 irreducible k-points. The sums over the Fermi surface are at 300 K, without spin–orbit coupling. The plasma frequency is Drude's, unscreened. All electrons are taken to have one mean free path λ, which isn't calculated. Correlations that make electrons heavier are left out."], "values": {"plasma_frequency_eV": 4.92, "rms_fermi_velocity_1e5_m_per_s": 3.85, "resistivity_times_mean_free_path_1e-16_ohm_m2": 8.53, "lowest_plasma_frequency_eV": 4.68, "highest_plasma_frequency_eV": 5.04, "resistivity_times_mean_free_path_along_best_axis_1e-16_ohm_m2": 8.06, "resistivity_times_mean_free_path_along_worst_axis_1e-16_ohm_m2": 9.66}, "structure": {"cell": {"a": 8.372, "c": 3.938}, "sites": [["Rh", "4f", 0.3364, 0.3364, 0], ["Pt", "4g", 0.3315, 0.6685, 0], ["Pt", "8i", 0.0022, 0.3322, 0], ["Sn", "2a", 0, 0, 0]], "relaxed_in": "r²SCAN", "starting_structure": "a calculated one from the Alexandria database"}, "ground_state": {"method": "r²SCAN", "program": "dft", "energy_above_hull_meV_per_atom": 25, "magnetic_order": "none"}, "notes_on_the_results": {"notes": ["The plasma frequency is 5.04 eV in the ab plane and 4.68 along c, with a root mean square of 4.92. On their own k-mesh, these sums have 0.96 states per eV and atom at the Fermi level.", "The resistivity times λ is 8.06 × 10⁻¹⁶ Ω m² in the ab plane and 9.66 along c, with a harmonic mean of 8.53."]}, "run_times": {"this_property": ["r²SCAN single point with band energies, 18 runs (18 atoms, 160 k-points): from 20 s (bands at 42 k-points) to 2.1 min (bands at 320 k-points) on 16 vCPUs, summing to 21 min.", "BoltzTraP2, band interpolation and Boltzmann transport, 5 runs (18 atoms, 16 bands): from 4 s (42 irreducible k-points) to 17 s (1,290 irreducible k-points) on 4 vCPUs (AMD EPYC), summing to 39 s.", "BoltzTraP2, band interpolation and Boltzmann transport (18 atoms, 16 bands, 3,390 irreducible k-points): 61 s on 32 vCPUs (AMD EPYC).", "Together these used 6.2 vCPU-hours."]}}